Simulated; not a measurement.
{"series": "Responses to fields and strains: Hf0.5Zr0.5O2 with 2 Sn on cation sites, in a cell of 32 formula units, as a (001) film", "what_changes": "the strain", "about": "These values are gathered from the members' own records, and the series may have further members that aren't given here. A pair of members is compared in the methods that have both. The methods disagree on it if two put it in opposite orders, each by more than any stated margin, and it's otherwise too close to tell if one is within that margin. Signs are counted likewise. A percentage is null where the mean size is within the margin. Agreement between methods doesn't show that they're right.", "quantities": [{"quantity": "the polar phase's static permittivity normal to the film", "methods_and_checks": ["DFT, for one domain at 0 K, from structures that the learned potential PET-MAD proposed. Each functional has its own relaxations. Against measurements, the static permittivity of stress-free cells in r²SCAN+rVV10 had errors of −31 to +145% (8 values) in HfO2 and its alloys and −11 to +27% (6 values) in ZrO2 and its alloys."], "members": [{"member": "-2%", "r²SCAN+rVV10": 22.9, "r²SCAN": 23.6, "PBEsol": 23.7, "LDA": 22.4}, {"member": "0%", "r²SCAN+rVV10": 24.4, "r²SCAN": 25.7, "PBEsol": 25.2, "LDA": 23.4}, {"member": "2%", "r²SCAN+rVV10": 26.5, "r²SCAN": 28.0, "PBEsol": 27.6, "LDA": 25.6}], "agreement": {"margin": 0.3, "all methods": {"on_each_member's_sign": {"agree": 3, "disagree": 0}, "on_each_pair's_order": {"agree": 3, "disagree": 0}}, "r²SCAN against r²SCAN+rVV10": {"on_each_member's_sign": {"agree": 3, "disagree": 0}, "on_each_pair's_order": {"agree": 3, "disagree": 0}, "mean_difference": 1.17, "mean_absolute_difference_as_percent_of_the_mean_size": 4.7, "mean_absolute_difference_in_changes_between_members_as_percent_of_their_mean_size": 22.2}, "PBEsol against r²SCAN+rVV10": {"on_each_member's_sign": {"agree": 3, "disagree": 0}, "on_each_pair's_order": {"agree": 3, "disagree": 0}, "mean_difference": 0.9, "mean_absolute_difference_as_percent_of_the_mean_size": 3.7, "mean_absolute_difference_in_changes_between_members_as_percent_of_their_mean_size": 8.3}, "LDA against r²SCAN+rVV10": {"on_each_member's_sign": {"agree": 3, "disagree": 0}, "on_each_pair's_order": {"agree": 3, "disagree": 0}, "mean_difference": -0.8, "mean_absolute_difference_as_percent_of_the_mean_size": 3.3, "mean_absolute_difference_in_changes_between_members_as_percent_of_their_mean_size": 13.9}}}, {"quantity": "the polar phase's e33, in C/m²", "methods_and_checks": ["DFT, for one domain at 0 K, from structures that the learned potential PET-MAD proposed. Each functional has its own relaxations. Signs are for an axis along the polarisation, as counted from the fluorite structure. This quantity wasn't checked against measurements in HfO2 or ZrO2."], "members": [{"member": "-2%", "r²SCAN+rVV10": -1.02, "r²SCAN": -0.9, "PBEsol": -0.94, "LDA": -1.13}, {"member": "0%", "r²SCAN+rVV10": -1.8, "r²SCAN": -1.82, "PBEsol": -1.69, "LDA": -1.77}, {"member": "2%", "r²SCAN+rVV10": -2.41, "r²SCAN": -2.41, "PBEsol": -2.33, "LDA": -2.47}], "agreement": {"margin": 0.015, "all methods": {"on_each_member's_sign": {"agree": 3, "disagree": 0}, "on_each_pair's_order": {"agree": 3, "disagree": 0}}, "r²SCAN against r²SCAN+rVV10": {"on_each_member's_sign": {"agree": 3, "disagree": 0}, "on_each_pair's_order": {"agree": 3, "disagree": 0}, "mean_difference": 0.0333, "mean_absolute_difference_as_percent_of_the_mean_size": 2.7, "mean_absolute_difference_in_changes_between_members_as_percent_of_their_mean_size": 10.1}, "PBEsol against r²SCAN+rVV10": {"on_each_member's_sign": {"agree": 3, "disagree": 0}, "on_each_pair's_order": {"agree": 3, "disagree": 0}, "mean_difference": 0.09, "mean_absolute_difference_as_percent_of_the_mean_size": 5.2, "mean_absolute_difference_in_changes_between_members_as_percent_of_their_mean_size": 2.2}, "LDA against r²SCAN+rVV10": {"on_each_member's_sign": {"agree": 3, "disagree": 0}, "on_each_pair's_order": {"agree": 3, "disagree": 0}, "mean_difference": -0.0467, "mean_absolute_difference_as_percent_of_the_mean_size": 3.8, "mean_absolute_difference_in_changes_between_members_as_percent_of_their_mean_size": 10.1}}}, {"quantity": "the polar phase's d33 with its plane clamped, in pm/V", "methods_and_checks": ["DFT, for one domain at 0 K, from structures that the learned potential PET-MAD proposed. Each functional has its own relaxations. Signs are for an axis along the polarisation, as counted from the fluorite structure. This quantity wasn't checked against measurements in HfO2 or ZrO2."], "members": [{"member": "-2%", "r²SCAN+rVV10": -2.43, "r²SCAN": -2.14, "PBEsol": -2.34, "LDA": -2.7}, {"member": "0%", "r²SCAN+rVV10": -4.72, "r²SCAN": -4.79, "PBEsol": -4.59, "LDA": -4.63}, {"member": "2%", "r²SCAN+rVV10": -6.94, "r²SCAN": -6.96, "PBEsol": -6.98, "LDA": -7.22}], "agreement": {"margin": 0.05, "all methods": {"on_each_member's_sign": {"agree": 3, "disagree": 0}, "on_each_pair's_order": {"agree": 3, "disagree": 0}}, "r²SCAN against r²SCAN+rVV10": {"on_each_member's_sign": {"agree": 3, "disagree": 0}, "on_each_pair's_order": {"agree": 3, "disagree": 0}, "mean_difference": 0.0667, "mean_absolute_difference_as_percent_of_the_mean_size": 2.7, "mean_absolute_difference_in_changes_between_members_as_percent_of_their_mean_size": 8.0}, "PBEsol against r²SCAN+rVV10": {"on_each_member's_sign": {"agree": 3, "disagree": 0}, "on_each_pair's_order": {"agree": 3, "disagree": 0}, "mean_difference": 0.06, "mean_absolute_difference_as_percent_of_the_mean_size": 1.8, "mean_absolute_difference_in_changes_between_members_as_percent_of_their_mean_size": 3.8}, "LDA against r²SCAN+rVV10": {"on_each_member's_sign": {"agree": 3, "disagree": 0}, "on_each_pair's_order": {"agree": 3, "disagree": 0}, "mean_difference": -0.153, "mean_absolute_difference_as_percent_of_the_mean_size": 4.5, "mean_absolute_difference_in_changes_between_members_as_percent_of_their_mean_size": 8.2}}}, {"quantity": "the monoclinic phase's static permittivity normal to the film, with its long axis (when stress-free) along the film's normal and its twofold axis in the film's plane", "methods_and_checks": ["DFT, for one domain at 0 K, from structures that the learned potential PET-MAD proposed. Each functional has its own relaxations. Against measurements, the static permittivity of stress-free cells in r²SCAN+rVV10 had errors of −31 to +145% (8 values) in HfO2 and its alloys and −11 to +27% (6 values) in ZrO2 and its alloys."], "members": [{"member": "-2%", "r²SCAN+rVV10": 15.2, "r²SCAN": 15.4, "PBEsol": 15.7, "LDA": 15.0}, {"member": "0%", "r²SCAN+rVV10": 15.4, "r²SCAN": 15.8, "PBEsol": 16.1, "LDA": 15.2}], "agreement": {"margin": 0.2, "all methods": {"on_each_member's_sign": {"agree": 2, "disagree": 0}, "on_each_pair's_order": {"agree": 0, "disagree": 0, "too_close_to_tell": 1}}, "r²SCAN against r²SCAN+rVV10": {"on_each_member's_sign": {"agree": 2, "disagree": 0}, "on_each_pair's_order": {"agree": 0, "disagree": 0, "too_close_to_tell": 1}, "mean_difference": 0.3, "mean_absolute_difference_as_percent_of_the_mean_size": 2.0, "mean_absolute_difference_in_changes_between_members_as_percent_of_their_mean_size": 100.0}, "PBEsol against r²SCAN+rVV10": {"on_each_member's_sign": {"agree": 2, "disagree": 0}, "on_each_pair's_order": {"agree": 0, "disagree": 0, "too_close_to_tell": 1}, "mean_difference": 0.6, "mean_absolute_difference_as_percent_of_the_mean_size": 3.9, "mean_absolute_difference_in_changes_between_members_as_percent_of_their_mean_size": 100.0}, "LDA against r²SCAN+rVV10": {"on_each_member's_sign": {"agree": 2, "disagree": 0}, "on_each_pair's_order": {"agree": 0, "disagree": 0, "too_close_to_tell": 1}, "mean_difference": -0.2, "mean_absolute_difference_as_percent_of_the_mean_size": 1.3, "mean_absolute_difference_in_changes_between_members_as_percent_of_their_mean_size": 0.0}}}]}